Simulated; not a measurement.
{"formula": "CdP4", "space_group": "P2_1/c", "property": "relaxed structure and ground state", "method": {"name": "BEEF-vdW", "program": "VASP 6.6.1", "in_general": "The crystal is relaxed with density functional theory in VASP, a plane-wave PAW code, using BEEF-vdW, a nonlocal van der Waals functional that was trained on molecules, solids and surfaces, with spin. DFT starts from a learned potential's guess (PET-MAD or PET-OMat) where that lies near the starting structure, and from the starting structure too where the guess goes far. A few collinear magnetic orders are tried wherever a moment survives, and the relaxation keeps the starting symmetry unless such an order lowers it. All this is at 0 K, for perfectly ordered crystals, without zero-point energy, spin–orbit coupling or a Hubbard U. VASP gives the energies, forces and stresses, and our own optimiser moves the atoms and the cell, with the stress corrected for the finite cutoff."}, "values": {"volume_Å3_per_atom": 21.34, "density_g_per_cm3": 3.68, "formation_energy_eV_per_atom": -0.093, "band_gap_eV": 0.67, "least_direct_gap_eV": 0.84, "magnetic_order": "none"}, "structure": {"cell": {"a": 5.36, "b": 5.218, "c": 7.732, "beta": 99.37}, "sites": [["Cd", "2a", 0, 0, 0], ["P", "4e", 0.2644, 0.2112, 0.7517], ["P", "4e", 0.4003, 0.6009, 0.1005]], "relaxed_in": "BEEF-vdW", "starting_structure": "a measured one from the Crystallography Open Database", "before_relaxation": {"space_group": "P2_1/c", "cell": {"a": 5.27, "b": 5.19, "c": 7.66, "beta": 99.47}, "sites": [["Cd", "2a", 0, 0, 0], ["P", "4e", 0.259, 0.205, 0.75], ["P", "4e", 0.398, 0.603, 0.097]]}}, "measured": ["Measured at an unlisted temperature: a = 5.270 Å, b = 5.190 Å, c = 7.660 Å and β = 99.47° (Krebs et al., Zeitschrift für anorganische und allgemeine Chemie 285, 15, 1956; COD 1537549). The relaxed volume is 3.2% larger. In the measured cell, the relaxed fractional coordinates put every atom within 0.05 Å of its measured place."], "notes_on_the_results": {"notes": ["Relaxed CdP₄: space group P2_1/c, 10 atoms in the primitive cell, 21.34 Å³ per atom, 3.68 g/cm³", "Neighbours: Cd has 6 P (2 at 2.68, 2 at 2.79 and 2 at 3.00 Å) [CdP₆ octahedron, uneven bonds, angles 86 to 94°]. P1 has 2 P at 2.20 Å (107° apart) and 2 Cd at 2.68 and 2.79 Å. P2 has 3 P (2 at 2.20 and 1 at 2.28 Å) and 1 Cd at 3.00 Å.", "Formation energy: −0.093 eV per atom, from hcp Cd (space group P6_3/mmc) and black P (space group Cmce; measured enthalpies usually start from red P or else from white P, which lies higher).", "Magnetism: no moments survive from a start with parallel spins.", "Band gap (BEEF-vdW): 0.67 eV, indirect, from Γ to a point near k = (0.14, 0, −0.25). At their nearest, the two edges' k-points lie 0.24 Å⁻¹ apart. The least direct gap is 0.84 eV, at a point near k = (0.03, 0, −0.01). Here k is in the reciprocal axes of the conventional cell."]}, "run_times": {"this_calculation": ["VASP, BEEF-vdW single point, 3 runs (10 atoms): from 30 s (24 k-points, spin-polarised, light settings) to 75 s (96 k-points) on 16 vCPUs, summing to 2.6 min.", "The learned potential PET-OMat, finite-difference Hessian to precondition DFT's relaxation (10 atoms): 13 s on 4 vCPUs (AMD EPYC).", "VASP, BEEF-vdW relaxation (10 atoms, 48 k-points, 5 steps): 2.0 min on 16 vCPUs (Intel Xeon).", "VASP, BEEF-vdW single point with band energies (10 atoms, 96 k-points, bands at 265 k-points): 2.2 min on 16 vCPUs (Intel Xeon).", "Together these used 1.9 vCPU-hours."]}}